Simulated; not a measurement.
{"formula": "TiRhIrCu", "space_group": "F-43m", "property": "plasma frequency and Fermi velocity", "method": {"name": "r²SCAN", "program": "The DFT code and BoltzTraP2 26.3.1", "known_error": "In our tests on 28 metals, its plasma frequencies missed the measured ones by 13% in the median and were mostly too high, most of all in the magnets Fe and FeSn, at 1.7 and 2.6 times the measured."}, "notes": ["BoltzTraP2 interpolated the bands from 145 irreducible k-points. The sums over the Fermi surface are at 300 K, without spin–orbit coupling. The plasma frequency is Drude's, unscreened. All electrons are taken to have one mean free path λ, which isn't calculated. Correlations that make electrons heavier are left out."], "structure": {"cell": {"a": 6.027}, "sites": [["Ti", "4a", 0, 0, 0], ["Rh", "4c", 0.25, 0.25, 0.25], ["Ir", "4d", 0.75, 0.75, 0.75], ["Cu", "4b", 0.5, 0.5, 0.5]], "relaxed_in": "r²SCAN", "starting_structure": "a calculated one from the Alexandria database"}, "values": {"plasma_frequency_eV": 4.87, "rms_fermi_velocity_1e5_m_per_s": 4.04, "resistivity_times_mean_free_path_1e-16_ohm_m2": 9.43}, "ground_state": {"method": "r²SCAN", "program": "dft", "energy_above_hull_meV_per_atom": 76, "magnetic_order": "none"}, "notes_on_the_results": {"notes": ["On their own k-mesh, these sums have 0.76 states per eV and atom at the Fermi level."]}, "run_times": {"this_property": ["r²SCAN single point with band energies, 3 runs (4 atoms, 9×9×9 k-mesh): from 6 s (bands at 56 k-points) to 17 s (bands at 320 k-points) on 4 vCPUs (Intel Xeon), summing to 35 s.", "BoltzTraP2, band interpolation and Boltzmann transport, 2 runs (4 atoms, 3 bands): 8 s (56 irreducible k-points) and 9 s (145 irreducible k-points) on 4 vCPUs (AMD EPYC).", "Together these used 3.5 vCPU-minutes."]}}